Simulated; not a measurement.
{"formula": "Mg3Mo2O8(SeO3)", "space_group": "P-1", "property": "relaxed structure and formation energy", "method": {"name": "r²SCAN", "program": "dft", "known_error": "On oxides and halides in our tests, it missed measured formation enthalpies by 0.07 eV per atom and volumes by 1% on average. Its competing phases and elements may have used any of our builds. Put on one zero, their energies agreed within 0.13 meV per atom in nine of ten, but about one magnetic run in fifty ended in another state."}, "notes": ["A learned potential took the relaxation's first steps, and DFT finished it. No distortion of lower symmetry was looked for, except any that an order of spins or orbitals brings, so the crystal may be unstable against one.", "The hull is built from a list of measured and predicted phases of these elements, in the same method. Most of those were relaxed by a learned potential and then loosely by DFT, which in a few left the potential's cell as it was.", "In our tests the cohesive energies of 22 transition metals missed by 0.4 eV per atom on average, and a compound carries its elements' errors in proportion.", "A label such as Mg1 counts that element's sites, in the structure's order.", "The formation energy is relative to hcp Mg, bcc Mo, trigonal Se and O₂ molecules.", "Our list of phases has no other structure of this formula, so none was compared.", "In a wide-gap oxide of Ti, V, Nb, Ta, Mo or W, the gap in r²SCAN is typically 0 to 15% below the measured edge of absorption, by our tests."], "structure": {"cell": {"a": 6.533, "b": 6.549, "c": 10.007, "alpha": 74.41, "beta": 87.04, "gamma": 85.1}, "sites": [["Mg", "2i", 0.0323, 0.2985, 0.1258], ["Mg", "2i", 0.2326, 0.689, 0.6095], ["Mg", "2i", 0.3397, 0.3184, 0.8709], ["Mo", "2i", 0.1081, 0.7058, 0.2354], ["Mo", "2i", 0.2122, 0.2844, 0.4999], ["Se", "2i", 0.4716, 0.8538, 0.8151], ["O", "2i", 0.0152, 0.3669, 0.9088], ["O", "2i", 0.0637, 0.9787, 0.1934], ["O", "2i", 0.0832, 0.3404, 0.3273], ["O", "2i", 0.124, 0.6501, 0.4346], ["O", "2i", 0.2027, 0.0114, 0.557], ["O", "2i", 0.218, 0.354, 0.6723], ["O", "2i", 0.2895, 0.668, 0.8136], ["O", "2i", 0.3399, 0.9962, 0.9086], ["O", "2i", 0.3507, 0.3008, 0.0747], ["O", "2i", 0.3662, 0.6648, 0.1979], ["O", "2i", 0.4654, 0.32, 0.4456]], "relaxed_in": "r²SCAN", "before_relaxation": {"source": "a guess, made by putting other elements into another crystal's structure, and relaxing or resizing it with learned potentials", "space_group": "P-1", "cell": {"a": 6.535, "b": 6.556, "c": 9.991, "alpha": 74.4, "beta": 86.97, "gamma": 85}, "sites": [["Mg", "2i", 0.032, 0.3002, 0.1257], ["Mg", "2i", 0.2339, 0.6879, 0.6098], ["Mg", "2i", 0.3395, 0.3161, 0.8709], ["Mo", "2i", 0.1087, 0.7075, 0.2355], ["Mo", "2i", 0.2118, 0.2826, 0.5002], ["Se", "2i", 0.4728, 0.8509, 0.8145], ["O", "2i", 0.0148, 0.3662, 0.9087], ["O", "2i", 0.0652, 0.9808, 0.1924], ["O", "2i", 0.083, 0.339, 0.328], ["O", "2i", 0.1231, 0.6515, 0.4344], ["O", "2i", 0.2055, 0.009, 0.5579], ["O", "2i", 0.2168, 0.3534, 0.6725], ["O", "2i", 0.2893, 0.6665, 0.8133], ["O", "2i", 0.3419, 0.9948, 0.9076], ["O", "2i", 0.3496, 0.3023, 0.0746], ["O", "2i", 0.3675, 0.6633, 0.1992], ["O", "2i", 0.4652, 0.3203, 0.446]]}}, "values": {"formation_energy_eV_per_atom": -2.281, "energy_above_hull_meV_per_atom": 5, "cohesive_energy_eV_per_atom": 5.23, "band_gap_eV": 3.09, "gap_is_direct": false, "least_direct_gap_eV": 3.12, "density_g_per_cm3": 4.2, "volume_Å3_per_atom": 12.08, "magnetic_order": "none", "dimensions_of_bonding": 3, "is_polar": false, "nearest_neighbours_Å": {"Se–O": 1.65, "Mo–O": 1.72, "Mg–O": 2.01}, "neighbours": {"Mg1 and Mg3": "6 O at 2.01 to 2.21 Å [MgO₆ octahedron, angles 77 to 105°]", "Mg2": "6 O at 2.01 to 2.14 Å [MgO₆ octahedron, angles 78 to 98°]", "Mo1 and Mo2": "6 O (4 at 1.72 to 1.93 and 2 at 2.30 to 2.34 Å) [MoO₆ octahedron, uneven bonds, angles 70 to 104°]", "Se": "3 O (1 at 1.65, 1 at 1.71 and 1 at 1.78 Å) [SeO₃ trigonal pyramid]", "O1": "1 Mo at 1.87 Å and 3 Mg (1 at 2.10, 1 at 2.12 and 1 at 2.15 Å)", "O2, O5, O10 and O11": "1 Mo at 1.72 to 1.73 Å and 1 Mg at 2.01 to 2.03 Å", "O3 and O6": "2 Mo (1 at 1.89 to 1.90 and 1 at 2.30 to 2.34 Å) and 2 Mg at 2.12 to 2.15 Å", "O4": "3 Mo (1 at 1.93, 1 at 2.30 and 1 at 2.34 Å) and 1 Mg at 2.01 Å", "O7": "1 Se at 1.78 Å and 3 Mg (1 at 2.06, 1 at 2.17 and 1 at 2.21 Å)", "O8": "1 Se at 1.65 Å and 1 Mg at 2.04 Å", "O9": "1 Se at 1.71 Å and 2 Mg at 2.02 and 2.12 Å"}, "shortest_distances_of_other_pairs_Å": {"Mg–Mg": 3.1, "Mg–Mo": 3.13, "Mo–Mo": 3.3}, "lowest_mixture_of_other_formulas": [{"formula": "MgMoO4", "space_group": "C2/m", "share_of_atoms": 0.706, "formation_energy_eV_per_atom": -2.492, "structure_is_from": "the Materials Project"}, {"formula": "MgSeO3", "space_group": "C2/c", "share_of_atoms": 0.294, "formation_energy_eV_per_atom": -1.79, "structure_is_by_analogy": true}], "energy_above_that_mixture_meV_per_atom": 5}, "notes_on_the_results": {"notes": ["Through its 6 O, Mg1 shares edges with 4 Mg and 1 Mo, and corners with 3 Mo and 2 Se. Through its 6 O, Mg2 shares edges with 2 Mg and 3 Mo, and corners with 3 Mo and 1 Se. Through its 6 O, Mg3 shares edges with 3 Mg and 1 Mo, and corners with 2 Mo and 3 Se. Through its 6 O, Mo1 shares edges with 3 Mg and 2 Mo, and corners with 4 Mg. Through its 6 O, Mo2 shares edges with 2 Mg and 3 Mo, and corners with 4 Mg. Through its 3 O, Se shares corners with 6 Mg.", "The relaxed crystal is itself among the listed phases, one built by analogy with a form of Ni₃Mo₂SeO₁₁.", "No moments survive from a start with parallel spins.", "The band gap is indirect, from a point near k = (0, 0.33, 0.11) to a point near k = (0.21, −0.19, 0.36). The least direct gap lies at the zone-boundary point k = (0, 0.5, 0). Here k is in the reciprocal axes of the conventional cell."]}, "run_times": {"relaxation_and_ground_state": ["The learned potential PET-MAD, first guess at the structure, which DFT may not use (34 atoms): 23 s on 4 vCPUs (AMD EPYC).", "r²SCAN single point, 2 runs (34 atoms): 16 s (24 k-points, spin-polarised) and 20 s (108 k-points) on 16 vCPUs (AMD EPYC).", "r²SCAN relaxation (34 atoms, 24 k-points, 6 steps): 15 s on 16 vCPUs (AMD EPYC).", "r²SCAN single point with band energies, 3 runs (34 atoms, 24 k-points): from 11 s (bands at 15 k-points) to 29 s (bands at 107 k-points) on 16 vCPUs (AMD EPYC), summing to 65 s.", "Together these used 32 vCPU-minutes."]}}